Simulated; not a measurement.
{"formula": "LaAgOSe", "space_group": "P4/nmm", "property": "dielectric response", "method": {"name": "r²SCAN perturbation theory, at 0 K", "program": "dft"}, "notes": ["The indices and the reflectance, at normal incidence, hold well below the gap and above the vibrations, and the polarisability is by Clausius and Mossotti's relation. A single permittivity is a mean over directions, and the single index and the reflectance follow from the mean electronic permittivity. The principal indices are listed lowest first, and the birefringence is their spread.", "Tensors have x along a and y in the plane of a and b, and a Born tensor is that of the atom at its site's listed position, with a row for each direction of the field.", "The listed frequencies are harmonic, at Γ and transverse, with each degenerate set given once. Stability away from Γ wasn't calculated.", "The remaining notes are on the crystal's structure and ground state.", "r²SCAN puts Cu's and Ag's filled d levels too high, so such a compound's gap is typically 0.6 to 1.1 eV too narrow, and can close."], "caution": "Some of these results are doubtful; see the notes after them.", "values": {"static_permittivity": 21.9, "electronic_permittivity": 6.72, "ionic_permittivity": 15.1, "refractive_index": 2.59, "principal_refractive_indices": [2.544, 2.615, 2.615], "birefringence": 0.071, "reflectance_below_the_gap": 0.196, "electronic_polarisability_Å3_per_formula_unit": 12.6, "static_permittivity_tensor": [[24.8, 0, 0], [0, 24.8, 0], [0, 0, 16.0]], "electronic_permittivity_tensor": [[6.84, 0, 0], [0, 6.84, 0], [0, 0, 6.47]], "born_charges_e": [{"site": "Ag", "mean": 1.06, "tensor": [[1.15, 0, 0], [0, 1.15, 0], [0, 0, 0.88]]}, {"site": "La", "mean": 4.68, "tensor": [[4.67, 0, 0], [0, 4.67, 0], [0, 0, 4.72]]}, {"site": "O", "mean": -3.32, "tensor": [[-3.2, 0, 0], [0, -3.2, 0], [0, 0, -3.55]]}, {"site": "Se", "mean": -2.43, "tensor": [[-2.62, 0, 0], [0, -2.62, 0], [0, 0, -2.05]]}], "infrared_active_frequencies_cm-1": [41, 82, 90, 139, 288, 436], "permittivity_that_each_adds": [0.6, 0.67, 7.68, 1.63, 3.67, 0.89], "other_optical_frequencies_cm-1": [64, 85, 118, 132, 157, 191, 301, 414], "highest_polar_longitudinal_frequency_cm-1": 524}, "structure": {"origin_choice": 2, "cell": {"a": 4.129, "c": 9.422}, "sites": [["Ag", "2a", 0.75, 0.25, 0], ["La", "2c", 0.25, 0.25, 0.3718], ["O", "2b", 0.75, 0.25, 0.5], ["Se", "2c", 0.25, 0.25, 0.8036]], "relaxed_in": "r²SCAN", "starting_structure": "a calculated one, made by putting other elements into a structure from the Materials Project or the Crystallography Open Database and relaxing it with the learned potential PET-OMat"}, "ground_state": {"method": "r²SCAN", "program": "dft", "energy_above_hull_meV_per_atom": 0, "magnetic_order": "none"}, "notes_on_the_results": {"notes": ["The k-mesh may be coarse for the vibrations. It wasn't refined further, since a small error in their forces would change the static permittivity by under 4%.", "Of the 15.1 that the ions add to the mean permittivity, 7.68 comes from the vibration at 90 cm⁻¹ (kinetic energy 75% Se and 20% La), 3.67 from that at 288 cm⁻¹ (91% O) and 1.63 from that at 139 cm⁻¹ (65% Se and 31% Ag). The lowest vibration that adds 0.1 or more is at 41 cm⁻¹ (64% Ag and 31% La), and adds 0.60. The polar vibrations' mean frequency, weighted by what each adds and taken over inverse squares, is 99 cm⁻¹.", "The lowest optical vibration's kinetic energy is 64% Ag and 31% La, and the highest one's 91% O.", "The structure's symmetry forbids piezoelectricity."], "on_the_method": {"known_error": "In our tests against measurements, in r²SCAN, electronic permittivities over 5, in transition metals' compounds, were typically 16% too high (12 crystals), and static ones from 20 to 40 were 16% off (20, mostly measured at room temperature)."}}, "run_times": {"this_property": ["r²SCAN DFPT Γ-point phonons, permittivity and Born charges with their ground state (8 atoms, 100 k-points, further k-points of its own for the field's response): 35 s on 16 vCPUs (AMD EPYC)."]}}